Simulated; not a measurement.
{"property": "capture of carriers at a defect's level", "host": "monoclinic HfO₂", "formula": "HfO2", "space_group": "P2_1/c", "defect": "Cu on a site of Hf", "symbol": "Cu_Hf", "level": "(-1/-2)", "method": "Every value is calculated by DFT, and not measured, in our plane-wave PAW DFT code. Each is under its method's name: the screened hybrid HSE06; DD-r²SCAN, which is r²SCAN with a share of 1/ε∞ = 0.22 of unscreened exact exchange; the middle-range hybrid HISS; or plain r²SCAN, whose gap is too narrow. The cell has 144 sites, on r²SCAN's lattice, with one mean-value k-point and smooth cutoffs centred on 510 eV (HSE06 and HISS) and 540 eV (DD-r²SCAN and r²SCAN). Each charge's start came from a search of many sites, shapes and spins in r²SCAN and HSE06. HSE06 relaxed those starts. To find two states that a downhill path joins, one charge's structure is then given the other charge and relaxed. Each method relaxed both states at those spins, and followed each along the line through the minima, with closed shells kept unpolarised. Lower electronic states were searched for at both minima's structures, and not at the other points. The points take a looser SCF tolerance than the default, which moved a test's energy by under 0.2 meV. Where the carrier leaves its orbital on the defect, the difference of the two curves is extended as a straight line. Levels have Kumagai and Oba's correction (Phys. Rev. B 89, 195205), and count from that method's own band edges. The ions beyond the cell are added, as a second vibration that a point charge displaces, to the relaxation energies, Huang–Rhys factors, light, barriers and cross-sections. Cross-sections follow Alkauskas, Yan and Van de Walle (Phys. Rev. B 90, 075202), on each method's anharmonic curves. All take HSE06's electron–phonon coupling with the bands within 26 meV of the edge, uncorrected for the cell's charge, and a point charge's Sommerfeld factor at HSE06's harmonic mean mass. That analysis is by our own code. There is no spin–orbit coupling, dispersion term, vibrational entropy or narrowing of the gap by vibrations.", "lab_check": {"result": "This kind missed most of the marks that were set before it was compared with measurements. Only its levels passed. The figures are HSE06's, mostly for Si, Ge and GaN, and no gate oxide or silicon nitride was checked.", "levels": "Passed in HSE06 and DD-r²SCAN, and missed in the other two. 55 of 57 were found, and missed by 0.13 eV on average (10% of the gap), and by up to 0.67. DD-r²SCAN's missed by 0.13, HISS's by 0.18 and r²SCAN's by 0.28. Differences within a host missed by 0.14 eV, which is 90% of their mean size, though those over 0.2 eV had the right sign in 93% of pairs. The only three in oxides (Ga₂O₃ and ZnO) were all about 0.4 eV too shallow (34 to 71% of their depth). HSE06's gaps of GaN and AlN are 8% too narrow, and the other hybrids' 5 to 16% too wide. Oxides' gaps may be further off.", "relaxation_energies": "Missed. 20 were too large by 0.17 eV on average (53% of the measured mean), as an offset and not a factor, and the other hybrids' were larger still. In GaN about 0.07 eV of that comes from how the measured ones are defined. Changes within a host were good to 28%, and those over 0.1 eV had the right sign in 96% of pairs. Ten phonon energies were 37% too low, largely as they leave out the ions beyond the cell.", "light": "Missed. All 16 energies were too low, by 0.45 eV on average (17%; DD-r²SCAN's missed by 12% and HISS's by 11%) and by up to 1.3 in ZnO, though changes over 0.2 eV within a host all had the right sign. Ten widths in GaN were within 11% on average, but their order was unreliable.", "cross_sections": "Missed badly. 30 of 44 got a value. The 16 that release under three times their relaxation energy were off by a median factor of 10, and by up to 10⁵. The other 14 were off by a median factor of about 6,000, and by up to 10¹⁰ or more, nearly all too low, as were all 7 at attractive centres.", "barriers": "Missed. The cross-sections' own had a value for only 11, which missed by 0.02 eV on average, or as much as their size. Of the 16 classical barriers on the curves, 8 were under 0.1 eV, and the rest were 0.12 to 2.3 eV. So a high barrier or a small cross-section here doesn't show that the real capture is slow."}, "known_error": "A random sample, of 69 levels of 25 defects, was repeated in HSE06 in a cell about twice as large, at one k-point. In gaps over 2 eV the levels moved by 0.3% of the gap on average, the relaxation energies by 1.5% of their mean and the barriers by 5% of theirs. In narrower gaps those were 1.3%, 7% and 27%, the last mostly in a few cases. Cross-sections typically moved under twofold, but at worst by over 10⁵ (in Ge). By the later, fuller set of those repeats, about one in nine distances between the minima, and one in seven Huang–Rhys factors, moved by 10% or more. Searching 26 crossings in all coordinates changed their barriers by about 20% of their mean, and lowered 5 by over 0.1 eV. In a small cell, VASP's HSE06 repeated 172 sums of the two relaxation energies to 0.3% of their mean in the wider gaps, and to 0.5% in the narrower. In one more it ended in another electronic state, and was 55% higher. A barrier that rests on an extended curve is rough. Searching 47 defects again, with three times the random moves, found a state that was over 0.1 eV lower at 5 of their 154 stable charges (3%), all in oxides.", "definitions": "Q is the mass-weighted distance along the straight line from the higher charge's minimum (x = 0) to the lower's (x = 1). A charge's relaxation energy is its energy at the other's structure above its own minimum. Its phonon energy is from the cell's curvature along Q about that minimum, and its Huang–Rhys factor counts the phonons in its relaxation. A barrier on the curves is the least classical energy at which the two states meet, with the carrier at its band's edge. Tunnelling or a crossing off the line can make a real activation energy far lower, and a repulsive centre's field adds to it. Marcus's is (released − λ)²/4λ, for the mean relaxation energy λ, where the two are within twofold. A capture is inverted if it releases more than the final charge's relaxation energy. Light's energies are vertical ones, between the level and that band's edge. They're given where they lie in the gap and both charges keep the carrier on the defect, and don't show that it glows. A width is at half height, for a Gaussian. It takes one vibration along the line for all those in the cell, and so is narrower than they would give wherever soft and stiff ones both take part. A cross-section is for direct capture by many phonons alone, into one final structure, and is the coefficient over √(3kT/m), with the density-of-states mass. It leaves out capture through excited or hydrogen-like states, other vibrations, Auger capture and light, so a real one can be far larger. The carrier is taken to be in its band, though many oxides trap holes by themselves. A host's atom between the sites, with an empty site beside it, has sometimes just swung aside by about 1 Å, with its bonds whole. A small v is a vacancy.", "notes_with_values_in_HSE06_unless_they_name_another_method": ["In this host HSE06 traps a hole with no defect, about 0.11 eV from its band's edge. So a defect binds one only by as much as its level is deeper than that.", "Some of these results are doubtful; see the notes after them."], "band_gap_eV": {"HSE06": 5.72, "DD-r²SCAN": 6.58, "HISS": 6.58, "r²SCAN": 4.59}, "level_above_valence_band_eV": {"HSE06": 1.29, "DD-r²SCAN": 1.78, "HISS": 1.85, "r²SCAN": 1.31}, "distance_between_the_minima_u½Å": {"HSE06": 3.41, "DD-r²SCAN": 3.53, "HISS": 3.63, "r²SCAN": 7.69}, "longest_move_of_an_atom_Å": {"HSE06": 0.18, "DD-r²SCAN": 0.18, "HISS": 0.18, "r²SCAN": 0.81}, "part_of_each_relaxation_energy_from_ions_beyond_the_cell_eV": 0.28, "states": [{"charge": -1, "net_spin_μB": 2, "structure_in_HSE06": "One Cu lies 0.66 Å from a 7-fold site of Hf, with 4 O at 1.89 to 2.10 Å.", "relaxation_is_a_rough_one_from_an_extended_curve_in": "HSE06 and r²SCAN", "relaxation_energy_eV": {"HSE06": 1.19, "DD-r²SCAN": 1.27, "HISS": 1.42, "r²SCAN": 1.36}, "phonon_energy_meV": {"HSE06": 27, "DD-r²SCAN": 27, "HISS": 27, "r²SCAN": 26}, "Huang_Rhys_factor": {"HSE06": 37.0, "DD-r²SCAN": 40.0, "HISS": 45.0, "r²SCAN": 45.0}}, {"charge": -2, "net_spin_μB": 1, "structure_in_HSE06": "One Cu lies 0.63 Å from a 7-fold site of Hf, with 4 O at 1.90 to 2.10 Å.", "relaxation_energy_eV": {"HSE06": 1.45, "DD-r²SCAN": 1.48, "HISS": 1.55, "r²SCAN": 1.09}, "phonon_energy_meV": {"HSE06": 29, "DD-r²SCAN": 29, "HISS": 29, "r²SCAN": 18}, "Huang_Rhys_factor": {"HSE06": 43.0, "DD-r²SCAN": 44.0, "HISS": 47.0, "r²SCAN": 49.0}}], "electron_capture": {"reaction": "Cu_Hf(-1) + e⁻ → Cu_Hf(-2)", "centre": "repulsive", "energy_released_eV": {"HSE06": 4.43, "DD-r²SCAN": 4.8, "HISS": 4.72, "r²SCAN": 3.28}, "barrier_rests_on_an_extended_curve_in": "DD-r²SCAN", "barrier_on_the_curves_eV": {"r²SCAN": "over 2.5"}, "Marcus's_barrier_eV": {"HSE06": 1.83, "DD-r²SCAN": 2.12, "HISS": 1.76, "r²SCAN": 0.86}, "emitted_light_eV": {"HSE06": 2.98, "DD-r²SCAN": 3.31, "HISS": 3.17, "r²SCAN": 2.18}, "its_width_at_0_K_eV": {"HSE06": 0.57, "DD-r²SCAN": 0.57, "HISS": 0.57, "r²SCAN": 0.4}, "absorbed_light_that_frees_the_carrier_eV": {"DD-r²SCAN": 6.07, "HISS": 6.14}, "doubts_on_the_cross_section": "In HSE06 the capture releases over three times its relaxation energy, where one vibration gives far too little, and other routes usually take over. The coupling along the line is very weak, as it is where symmetry forbids it, so other vibrations, or a band just past the edge, may carry the capture.", "direct_multiphonon_cross_section_at_300_K_cm²": {"HSE06": "under 1e-24", "DD-r²SCAN": "under 1e-24", "HISS": "under 1e-24"}, "in_HSE06": {"coupling_eV_per_u½Å": 0.0021, "coupling_taken_at": "Cu_Hf(-1)", "Sommerfeld_factor_at_300_K": 0.009}}, "hole_capture": {"reaction": "Cu_Hf(-2) + h⁺ → Cu_Hf(-1)", "centre": "attractive", "energy_released_eV": {"HSE06": 1.29, "DD-r²SCAN": 1.78, "HISS": 1.85, "r²SCAN": 1.31}, "barrier_rests_on_an_extended_curve_in": "HSE06, DD-r²SCAN, HISS and r²SCAN", "barrier_on_the_curves_eV": {"HSE06": 0.0, "DD-r²SCAN": 0.07, "HISS": 0.04, "r²SCAN": 0.0}, "Marcus's_barrier_eV": {"HSE06": 0.0, "DD-r²SCAN": 0.03, "HISS": 0.02, "r²SCAN": 0.0}, "emitted_light_eV": {"DD-r²SCAN": 0.51, "HISS": 0.43}, "absorbed_light_that_frees_the_carrier_eV": {"HSE06": 2.74, "DD-r²SCAN": 3.27, "HISS": 3.41, "r²SCAN": 2.4}, "doubts_on_the_cross_section": "A value over 1.4e-14 cm² passes what s-wave scattering allows at 300 K, so it only shows that the capture is very fast.", "direct_multiphonon_cross_section_at_300_K_cm²": {"HSE06": 8.4e-14, "DD-r²SCAN": 1.5e-14, "HISS": 3.3e-14}, "its_range_among_the_hybrids_in_decades": 0.7, "in_HSE06": {"coupling_eV_per_u½Å": 0.0081, "coupling_taken_at": "Cu_Hf(-1)", "Sommerfeld_factor_at_300_K": 30.0, "coefficient_at_300_K_cm³_per_s": 5.5e-07, "cross_section_cm²": {"150 K": 1.8e-13, "450 K": 5e-14}, "its_activation_energy_near_300_K_eV": -0.03}}, "agreement_between_methods": {"the_level_lies": {"in the gap's lower half": "HSE06, DD-r²SCAN, HISS and r²SCAN"}, "the_lower_barrier_on_the_curves_is": {"the hole's": "HSE06, DD-r²SCAN, HISS and r²SCAN"}, "the_electron's_capture_is": {"inverted": "HSE06, DD-r²SCAN, HISS and r²SCAN"}, "the_hole's_capture_is": {"inverted": "HSE06, DD-r²SCAN and HISS", "not inverted": "r²SCAN"}, "range_of_λ_among_the_hybrids_as_percent_of_its_mean": 12}, "atoms_in_HSE06": {"orbital_that_takes_the_carrier": "By Löwdin's projections at x = 0.5 and one k-point, which can make like atoms differ, it has 64% on O6 (mostly p) and 12% on O9 (mostly p), and 4% on the half of the atoms that is furthest from the defect.", "columns": "atom | place at x = 0, in Å from the defect's middle | move to x = 1, in Å | moments at x = 0 and 1, in μB | Bader charges likewise", "nearest_atoms": ["Cu1 | 0.00 0.00 0.00 | 0.00 0.01 -0.02 | 0.75 0.75 | 1.28 1.29", "O1 | -0.89 1.67 0.10 | -0.01 0.01 0.04 | 0.07 0.05 | -1.30 -1.30", "O2 | -1.45 -0.94 -0.88 | -0.02 -0.01 0.07 | 0.09 0.06 | -1.30 -1.31", "O3 | 0.95 -1.45 0.87 | 0.00 0.00 0.00 | 0.04 0.04 | -1.36 -1.36", "O4 | 1.41 1.12 1.07 | 0.00 0.00 0.00 | 0.06 0.06 | -1.37 -1.37", "O5 | 1.94 1.31 -1.70 | 0.09 0.00 0.00 | 0.03 0.00 | -1.37 -1.38", "O6 | -0.40 0.69 -2.79 | -0.04 0.07 0.15 | 0.75 0.00 | -0.85 -1.31", "Hf1 | -2.20 -0.39 -2.74 | 0.14 0.08 0.04 | 0.01 0.00 | 2.77 2.75", "Hf2 | 0.83 2.31 -3.20 | -0.09 -0.10 0.02 | 0.00 0.00 | 2.76 2.74", "O7 | 1.36 3.78 -1.78 | -0.03 -0.03 0.00 | 0.00 0.00 | -1.41 -1.41", "O8 | -3.76 -1.47 -1.78 | 0.00 0.01 0.01 | 0.01 0.00 | -1.41 -1.42", "O9 | -0.05 1.54 -5.02 | 0.07 0.10 -0.14 | 0.14 0.00 | -1.29 -1.36", "O10 | -3.31 -1.39 -4.38 | 0.01 0.01 -0.01 | 0.00 0.00 | -1.41 -1.41", "O11 | 1.82 3.80 -4.41 | 0.01 0.01 0.00 | 0.00 0.00 | -1.41 -1.41"]}, "curves_in_HSE06": {"columns": "x | Q in u½Å | the cell's energy in eV above its own minimum, of Cu_Hf(-1) | of Cu_Hf(-2). Brackets mark a point that the curve leaves out, as one charge's electrons are changing their state there or before it, and a dash one that wasn't obtained.", "points": ["-1.53 | -5.22 | 2.614 | (6.575)", "-1.14 | -3.89 | 1.410 | 5.215", "-0.76 | -2.59 | 0.609 | 3.546", "-0.38 | -1.30 | 0.149 | 2.196", "0.00 | 0.00 | 0.000 | 1.162", "0.25 | 0.85 | 0.061 | 0.658", "0.50 | 1.70 | 0.238 | 0.294", "0.75 | 2.56 | 0.515 | 0.074", "1.00 | 3.41 | (0.853) | 0.000", "1.34 | 4.58 | (1.084) | 0.143", "1.70 | 5.80 | – | 0.605", "2.06 | 7.04 | – | 1.405", "2.44 | 8.32 | – | 2.604"]}, "host_crystal": {"primitive_cell_Å": ["5.1136 0.0000 -0.0068", "0.0000 5.1816 0.0000", "-0.8647 0.0000 5.2237"], "supercell_matrix": [[-1, 2, -1], [1, 2, 1], [2, -1, -1]], "nearest_image_Å": 12.4, "means_over_directions_in_r²SCAN": {"optical_permittivity": 4.55, "static_permittivity": 17.6, "mean_longitudinal_optical_phonon_meV": 83}, "masses_of_one_band_and_valley_in_HSE06": {"electron": {"density_of_states": 1.6, "harmonic_mean": 1.3}, "hole": {"density_of_states": 3.1, "harmonic_mean": 2.7}}}, "notes_on_the_results": {"notes_with_values_in_HSE06_unless_they_name_another_method": ["This Cu_Hf(-1) lies 0.22 eV above the lowest that was found at that charge, and so is metastable. The level between the two charges' lowest states is at 1.51 eV from the valence band's edge.", "In r²SCAN an atom ended over 0.25 Å from its start, so the values are for another structure than HSE06's.", "In r²SCAN the bound on the electron's barrier holds only on this straight line. Two parabolas with the mean relaxation energy would cross at under half that height, so a bent path may be far lower.", "In r²SCAN an atom moves by over 0.6 Å, so one straight vibration describes the change only roughly."]}, "run_times": ["HSE06 relaxation and search for lower electronic states in our DFT code, 4 runs (144 atoms): 35 to 67 s each on one H200.", "HSE06 in our DFT code: both charges' relaxations, the points of both curves, and the searches for lower electronic states (144 atoms): 297 s on one H200.", "HSE06 relaxation of the perfect supercell, and band edges in the primitive cell, in our DFT code (144 atoms): 19 s on one H200.", "HSE06 electron–phonon couplings with the band edges in our DFT code (144 atoms): 210 s on one H200.", "DD-r²SCAN in our DFT code: both charges' relaxations, the points of both curves, and the searches for lower electronic states (144 atoms): 406 s on one H200.", "DD-r²SCAN relaxation of the perfect supercell, and band edges in the primitive cell, in our DFT code (144 atoms): 17 s on one H200.", "HISS in our DFT code: both charges' relaxations, the points of both curves, and the searches for lower electronic states (144 atoms): 443 s on one H200.", "HISS relaxation of the perfect supercell, and band edges in the primitive cell, in our DFT code (144 atoms): 49 s on one H200.", "r²SCAN in our DFT code: both charges' relaxations, the points of both curves, and the searches for lower electronic states (144 atoms): 1,906 s on 32 vCPUs (AMD EPYC).", "r²SCAN relaxation of the perfect supercell, and band edges in the primitive cell, in our DFT code (144 atoms): 20 s on 32 vCPUs (AMD EPYC)."]}